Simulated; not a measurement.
{"formula": "Sr4RuO6", "space_group": "R-3c", "property": "shifts of the vibrations at Γ with pressure", "method": {"name": "harmonic modes at Γ, from force constants by displacements in r²SCAN, in cells with 2% less and more volume, with the shape and atoms relaxed, in the same magnetic order", "program": "The DFT code, with our own scripts for the modes and their slopes", "known_error": "We haven't tested a magnet's slopes against measurement, but in 14 insulators without moments, half of 62 measured slopes, all under 10 cm⁻¹ per GPa, were met within 0.4."}, "notes": ["A Grüneisen parameter is −d ln ν/d ln V, and a slope is that times the frequency over the bulk modulus, both at zero pressure and 0 K.", "In our tests, two codes' Grüneisen parameters differed by up to 0.15 for lines above 170 cm⁻¹, and mostly by up to 0.4 for those from 90 to 150, and none under 90 was compared. For a line near 90 cm⁻¹ that pressure softens fast, they were −5.9 and −4.4.", "Polar modes are taken at their transverse frequencies.", "The remaining notes are on the crystal's structure and ground state.", "r²SCAN can choose the wrong magnetic order, or give one to a crystal that really has none."], "caution": "The crystal's structure or ground state is in some doubt; see the notes after the results.", "structure": {"cell": {"a": 9.791, "c": 11.758}, "sites": [["Sr", "6a", 0, 0, 0.25], ["Sr", "18e", 0.3639, 0, 0.25], ["Ru", "6b", 0, 0, 0], ["O", "36f", 0.0275, 0.1842, 0.4018]], "relaxed_in": "r²SCAN", "starting_structure": "a calculated one from the Alexandria database"}, "values": {"highest_mode_slope_cm-1_per_GPa": 5.0, "highest_mode_gruneisen_parameter": 0.91, "least_gruneisen_parameter_of_modes_from_50_cm-1": 0.82, "modes": [{"frequency_cm-1": 85, "symmetry": "Eg", "allowed_in": "Raman", "gruneisen_parameter": 1.1, "slope_cm-1_per_GPa": 0.8, "kinetic_energy_and_motion": "Sr 88%"}, {"frequency_cm-1": 106, "symmetry": "Eu", "allowed_in": "infrared", "gruneisen_parameter": 2.6, "slope_cm-1_per_GPa": 2.6, "kinetic_energy_and_motion": "Sr 88%"}, {"frequency_cm-1": 109, "symmetry": "A1g", "allowed_in": "Raman", "gruneisen_parameter": 2.8, "slope_cm-1_per_GPa": 2.9, "kinetic_energy_and_motion": "Sr 100%"}, {"frequency_cm-1": 115, "symmetry": "Eg", "allowed_in": "Raman", "gruneisen_parameter": 2.7, "slope_cm-1_per_GPa": 2.9, "kinetic_energy_and_motion": "Sr 99%"}, {"frequency_cm-1": 116, "symmetry": "A2g", "allowed_in": "neither Raman nor infrared", "gruneisen_parameter": 2.2, "slope_cm-1_per_GPa": 2.4, "kinetic_energy_and_motion": "Sr 97%"}, {"frequency_cm-1": 120, "symmetry": "A2u", "allowed_in": "infrared", "gruneisen_parameter": 1.7, "slope_cm-1_per_GPa": 1.9, "kinetic_energy_and_motion": "Sr 83%"}, {"frequency_cm-1": 135, "symmetry": "Eu", "allowed_in": "infrared", "gruneisen_parameter": 1.5, "slope_cm-1_per_GPa": 1.9, "kinetic_energy_and_motion": "Sr 73%, Ru 20%"}, {"frequency_cm-1": 139, "symmetry": "A2u", "allowed_in": "infrared", "gruneisen_parameter": 2.9, "slope_cm-1_per_GPa": 3.8, "kinetic_energy_and_motion": "Sr 85%"}, {"frequency_cm-1": 147, "symmetry": "A1u", "allowed_in": "neither Raman nor infrared", "gruneisen_parameter": 2.0, "slope_cm-1_per_GPa": 2.8, "kinetic_energy_and_motion": "Sr 93%"}, {"frequency_cm-1": 151, "symmetry": "Eg", "allowed_in": "Raman", "gruneisen_parameter": 2.6, "slope_cm-1_per_GPa": 3.8, "kinetic_energy_and_motion": "Sr 97%"}, {"frequency_cm-1": 163, "symmetry": "Eu", "allowed_in": "infrared", "gruneisen_parameter": 1.2, "slope_cm-1_per_GPa": 1.8, "kinetic_energy_and_motion": "Ru 44%, Sr 30%, O 26%; shifts RuO₆ groups"}, {"frequency_cm-1": 163, "symmetry": "A2g", "allowed_in": "neither Raman nor infrared", "gruneisen_parameter": 1.7, "slope_cm-1_per_GPa": 2.6, "kinetic_energy_and_motion": "Sr 96%"}, {"frequency_cm-1": 166, "symmetry": "Eg", "allowed_in": "Raman", "gruneisen_parameter": 2.1, "slope_cm-1_per_GPa": 3.4, "kinetic_energy_and_motion": "Sr 94%"}, {"frequency_cm-1": 172, "symmetry": "Eu", "allowed_in": "infrared", "gruneisen_parameter": 1.96, "slope_cm-1_per_GPa": 3.2, "kinetic_energy_and_motion": "Sr 72%"}, {"frequency_cm-1": 187, "symmetry": "A2g", "allowed_in": "neither Raman nor infrared", "gruneisen_parameter": 2.72, "slope_cm-1_per_GPa": 4.8, "kinetic_energy_and_motion": "O 94%; turns RuO₆ groups"}, {"frequency_cm-1": 188, "symmetry": "Eu", "allowed_in": "infrared", "gruneisen_parameter": 2.3, "slope_cm-1_per_GPa": 4.1, "kinetic_energy_and_motion": "Sr 63%, O 26%"}, {"frequency_cm-1": 197, "symmetry": "A1u", "allowed_in": "neither Raman nor infrared", "gruneisen_parameter": 1.45, "slope_cm-1_per_GPa": 2.7, "kinetic_energy_and_motion": "Ru 66%, O 29%; shifts RuO₆ groups"}, {"frequency_cm-1": 220, "symmetry": "A1g", "allowed_in": "Raman", "gruneisen_parameter": 2.51, "slope_cm-1_per_GPa": 5.2, "kinetic_energy_and_motion": "O 100%; turns RuO₆ groups"}, {"frequency_cm-1": 227, "symmetry": "A2g", "allowed_in": "neither Raman nor infrared", "gruneisen_parameter": 1.18, "slope_cm-1_per_GPa": 2.5, "kinetic_energy_and_motion": "Sr 93%"}, {"frequency_cm-1": 242, "symmetry": "A2u", "allowed_in": "infrared", "gruneisen_parameter": 1.51, "slope_cm-1_per_GPa": 3.5, "kinetic_energy_and_motion": "O 56%, Sr 36%"}, {"frequency_cm-1": 247, "symmetry": "A2u", "allowed_in": "infrared", "gruneisen_parameter": 1.55, "slope_cm-1_per_GPa": 3.6, "kinetic_energy_and_motion": "O 62%, Sr 25%; bends RuO₆ groups"}, {"frequency_cm-1": 260, "symmetry": "Eg", "allowed_in": "Raman", "gruneisen_parameter": 1.78, "slope_cm-1_per_GPa": 4.4, "kinetic_energy_and_motion": "O 97%; turns RuO₆ groups"}, {"frequency_cm-1": 290, "symmetry": "A1u", "allowed_in": "neither Raman nor infrared", "gruneisen_parameter": 1.23, "slope_cm-1_per_GPa": 3.4, "kinetic_energy_and_motion": "O 95%; bends RuO₆ groups"}, {"frequency_cm-1": 296, "symmetry": "Eg", "allowed_in": "Raman", "gruneisen_parameter": 1.59, "slope_cm-1_per_GPa": 4.5, "kinetic_energy_and_motion": "O 89%; turns RuO₆ groups"}, {"frequency_cm-1": 307, "symmetry": "Eu", "allowed_in": "infrared", "gruneisen_parameter": 0.82, "slope_cm-1_per_GPa": 2.4, "kinetic_energy_and_motion": "O 67%, Ru 31%; bends RuO₆ groups"}, {"frequency_cm-1": 327, "symmetry": "Eu", "allowed_in": "infrared", "gruneisen_parameter": 0.98, "slope_cm-1_per_GPa": 3.1, "kinetic_energy_and_motion": "O 83%; bends RuO₆ groups"}, {"frequency_cm-1": 348, "symmetry": "Eg", "allowed_in": "Raman", "gruneisen_parameter": 1.16, "slope_cm-1_per_GPa": 3.9, "kinetic_energy_and_motion": "O 98%; bends RuO₆ groups"}, {"frequency_cm-1": 374, "symmetry": "Eu", "allowed_in": "infrared", "gruneisen_parameter": 1.38, "slope_cm-1_per_GPa": 4.9, "kinetic_energy_and_motion": "O 98%; bends RuO₆ groups"}, {"frequency_cm-1": 383, "symmetry": "Eg", "allowed_in": "Raman", "gruneisen_parameter": 1.4, "slope_cm-1_per_GPa": 5.1, "kinetic_energy_and_motion": "O 99%; stretches Ru–O antisymmetrically"}, {"frequency_cm-1": 388, "symmetry": "A2u", "allowed_in": "infrared", "gruneisen_parameter": 1.21, "slope_cm-1_per_GPa": 4.4, "kinetic_energy_and_motion": "O 60%, Ru 38%"}, {"frequency_cm-1": 398, "symmetry": "Eg", "allowed_in": "Raman", "gruneisen_parameter": 1.11, "slope_cm-1_per_GPa": 4.2, "kinetic_energy_and_motion": "O 98%"}, {"frequency_cm-1": 400, "symmetry": "A2g", "allowed_in": "neither Raman nor infrared", "gruneisen_parameter": 1.16, "slope_cm-1_per_GPa": 4.4, "kinetic_energy_and_motion": "O 92%; bends RuO₆ groups"}, {"frequency_cm-1": 403, "symmetry": "Eu", "allowed_in": "infrared", "gruneisen_parameter": 1.35, "slope_cm-1_per_GPa": 5.2, "kinetic_energy_and_motion": "O 96%"}, {"frequency_cm-1": 420, "symmetry": "A2u", "allowed_in": "infrared", "gruneisen_parameter": 1.36, "slope_cm-1_per_GPa": 5.4, "kinetic_energy_and_motion": "O 93%"}, {"frequency_cm-1": 438, "symmetry": "Eu", "allowed_in": "infrared", "gruneisen_parameter": 1.13, "slope_cm-1_per_GPa": 4.7, "kinetic_energy_and_motion": "O 77%, Ru 20%; bends RuO₆ groups"}, {"frequency_cm-1": 445, "symmetry": "A1u", "allowed_in": "neither Raman nor infrared", "gruneisen_parameter": 1.1, "slope_cm-1_per_GPa": 4.7, "kinetic_energy_and_motion": "O 74%, Ru 26%; stretches Ru–O antisymmetrically"}, {"frequency_cm-1": 455, "symmetry": "A1g", "allowed_in": "Raman", "gruneisen_parameter": 0.98, "slope_cm-1_per_GPa": 4.2, "kinetic_energy_and_motion": "O 100%; bends RuO₆ groups"}, {"frequency_cm-1": 475, "symmetry": "Eg", "allowed_in": "Raman", "gruneisen_parameter": 1.09, "slope_cm-1_per_GPa": 4.9, "kinetic_energy_and_motion": "O 97%; stretches Ru–O antisymmetrically"}, {"frequency_cm-1": 489, "symmetry": "A1u", "allowed_in": "neither Raman nor infrared", "gruneisen_parameter": 1.14, "slope_cm-1_per_GPa": 5.3, "kinetic_energy_and_motion": "O 100%; bends RuO₆ groups"}, {"frequency_cm-1": 505, "symmetry": "Eu", "allowed_in": "infrared", "gruneisen_parameter": 1.12, "slope_cm-1_per_GPa": 5.3, "kinetic_energy_and_motion": "O 84%, Ru 15%; stretches Ru–O antisymmetrically"}, {"frequency_cm-1": 566, "symmetry": "A2g", "allowed_in": "neither Raman nor infrared", "gruneisen_parameter": 0.84, "slope_cm-1_per_GPa": 4.5, "kinetic_energy_and_motion": "O 100%; stretches Ru–O symmetrically"}, {"frequency_cm-1": 581, "symmetry": "A1g", "allowed_in": "Raman", "gruneisen_parameter": 0.91, "slope_cm-1_per_GPa": 5.0, "kinetic_energy_and_motion": "O 100%; stretches Ru–O symmetrically"}], "bulk_modulus_GPa": 105, "percent_change_of_axes_for_1_percent_of_volume": {"a": 0.38, "c": 0.25}}, "ground_state": {"method": "r²SCAN", "program": "dft", "energy_above_hull_meV_per_atom": 0, "magnetic_order": "antiferromagnetic"}, "notes_on_the_results": {"notes": ["A separate calculation of its harmonic spectrum, by frozen waves, found no imaginary mode at its own wavevectors.", "The remaining notes are on the crystal's structure and ground state.", "Without a U, the gap in r²SCAN of a compound with moments on an open d shell can be several times too narrow.", "The ground state leaves out spin–orbit coupling, which is strong on Ru, and can change or remove the moments, and with them the order and any gap."]}, "run_times": {"this_property": ["r²SCAN relaxation in a fixed cell, 5 runs (22 atoms, 128 k-points, spin-polarised): from 17 s (2 steps) to 30 s (4 steps) on 16 vCPUs, summing to 1.8 min.", "r²SCAN finite-difference Γ-point phonons with their ground state, 3 runs (22 atoms, 128 k-points, spin-polarised): 12 to 13 min each on 16 vCPUs (AMD EPYC), summing to 37 min.", "Together these used 10 vCPU-hours."]}}